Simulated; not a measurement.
{"property": "how strain changes a point defect's energies", "host": "bcc Nb", "formula": "Nb", "defect": "P on a site of Nb", "symbol": "P_Nb", "method": "Plane-wave PAW DFT, in a supercell of 128 sites with 6×6×6 k-points, Methfessel–Paxton smearing of 0.2 eV and the defect's own symmetry, at 0 K and without vibrations, dispersion or spin–orbit coupling. It started on that site and was rattled and relaxed, and no other site was searched. PBEsol relaxed the atoms to 0.005 eV/Å without strain, and to 0.01 at each strain of the series. r²SCAN and RPBE each moved the atoms again, without strain. Each method has its own lattice and elastic constants, and its cutoff's middle is 390 eV in PBEsol, 450 eV in r²SCAN and 390 eV in RPBE. Each relaxed cell was searched for lower electronic states of that symmetry. A strained one starts from the unstrained structure and magnetic order, so another form may come lower under strain. Dipoles come from the stress less the perfect supercell's, averaged over the defect's own symmetry.", "known_error": "On about 4×4×4 k-points the main method (PBEsol, or RPBE in Fe, Co and Ni) missed 63 measured volumes of solutes and vacancies in elemental metals by just over 25% of their mean size on average, with every clear sign right, which narrowly fails a mark that was set beforehand. It was worst in iron and for both vacancies that were checked, whose contractions came out about twice the measured ones. No compound was checked. The series' departures from straight lines depend on the k-mesh, and are unsure.", "definitions": "Strain and stress are positive in tension. The conventional cell's a lies along x and its b in the plane of x and y, and tensors are listed as xx, yy, zz, yz, xz and xy. The elastic dipole is minus the formation energy's slope in the strain, with the atoms' chemical potentials fixed. The relaxation volume is that energy's slope in the pressure, where 1 Å³ is 6.24 meV/GPa. It's the crystal's change of volume at a fixed number of sites. An atom's listed neighbours are only its nearest, and may leave out bonds that are over about a tenth longer. Under biaxial strain the crystal is a film on the named plane with a free face, and under uniaxial stress a bar along the named direction with free sides, both by linear elasticity.", "notes": ["PBEsol's C44 for niobium is about half the measured one."], "host_crystal": {"space_group": "Im-3m", "a_b_c_Å": {"PBEsol": [3.271, 3.271, 3.271], "r²SCAN": [3.303, 3.303, 3.303], "RPBE": [3.329, 3.329, 3.329]}, "volume_per_atom_Å3": {"PBEsol": 17.51, "r²SCAN": 18.02, "RPBE": 18.45}, "bulk_modulus_GPa": {"PBEsol": 182, "r²SCAN": 175, "RPBE": 163}, "elastic_constants_in_PBEsol_GPa": {"C11": 265, "C12": 141, "C44": 15}}, "structure_in_PBEsol": {"point_group_within_0.04_Å": "m-3m", "in_words": "One P has 8 Nb at 2.79 Å, and lies on a site of Nb, which in the perfect crystal has 8 neighbours at a mean 2.83 Å.", "nearest_atoms_Å": ["P 0.00 0.00 0.00", "Nb 1.61 1.61 -1.61", "Nb -1.61 -1.61 1.61", "Nb -1.61 -1.61 -1.61", "Nb -1.61 1.61 -1.61", "Nb 1.61 1.61 1.61", "Nb 1.61 -1.61 -1.61", "Nb 1.61 -1.61 1.61", "Nb -1.61 1.61 1.61"]}, "Bader_charges_and_volumes_in_PBEsol": "P -1.23 e and 18.9 Å³", "elastic_dipole_eV": {"PBEsol": [-7.9, -7.9, -7.9, 0.0, 0.0, 0.0], "r²SCAN": [-7.8, -7.8, -7.8, 0.0, 0.0, 0.0], "RPBE": [-7.4, -7.4, -7.4, 0.0, 0.0, 0.0]}, "relaxation_volume_Å3": {"PBEsol": -7.0, "r²SCAN": -7.2, "RPBE": -7.3}, "slopes_of_the_formation_energy": {"meV_per_%_of_biaxial_strain": {"(1 1 0)": {"PBEsol": 39, "r²SCAN": 36, "RPBE": 39}}, "meV_per_%_of_strain_under_uniaxial_stress": {"[1 0 0]": {"PBEsol": 24, "r²SCAN": 24, "RPBE": 22}}}, "agreement_of_the_methods": "Each of the defect's volumes and slopes has 3 methods. Of the 3 that aren't close to zero, they agree on every sign, and their range is a median 6% of the largest size.", "series_in_PBEsol": {"hydrostatic_pressure": {"volume_change_%": [-1.5, 0.0, 1.5], "pressure_GPa": [2.82, 0.0, -2.65], "defect": {"change_in_formation_energy_meV": [-122, 0, 116], "mean_distance_from_P_to_its_8_nearest_Nb_Å": [2.775, 2.791, 2.806]}}, "biaxial_strain_on_(1 1 0)": {"strain_%": [-2.0, -1.0, 0.0, 1.0, 2.0], "stress_GPa": [-2.98, -1.47, 0.0, 1.09, 1.8], "volume_change_per_unit_strain": 0.49, "defect": {"change_in_formation_energy_meV": [-102, -48, 0, 29, 68], "mean_distance_from_P_to_its_8_nearest_Nb_Å": [2.78, 2.785, 2.791, 2.795, 2.799]}}, "uniaxial_stress_along_[1 0 0]": {"strain_%": [-1.0, 0.0, 1.0], "stress_GPa": [-1.64, 0.0, 1.69], "volume_change_per_unit_strain": 0.3, "defect": {"change_in_formation_energy_meV": [-31, 0, 18], "mean_distance_from_P_to_its_8_nearest_Nb_Å": [2.787, 2.791, 2.793]}}}, "run_times": ["PBEsol relaxation, in the DFT code (128 atoms): 61 s on 32 vCPUs (AMD EPYC).", "PBEsol relaxation and search for lower states of the perfect supercell, in the DFT code (128 atoms): 96 s on 32 vCPUs (AMD EPYC).", "PBEsol relaxation and search for lower states, in the DFT code (128 atoms): 1,566 s on 32 vCPUs (Intel Xeon).", "PBEsol relaxations and searches for lower states under strain of the perfect supercell, in the DFT code, 3 runs (128 atoms): 195 to 1,196 s each on 32 vCPUs (AMD EPYC).", "PBEsol relaxations and searches for lower states under strain, in the DFT code, 3 runs (128 atoms): 1,318 to 4,280 s each on 32 vCPUs (AMD EPYC, Intel Xeon).", "PBEsol relaxations and searches for lower states under strain, in the DFT code, in which at least one calculation stopped for want of memory (128 atoms): 676 s on 32 vCPUs (Intel Xeon).", "r²SCAN relaxation and search for lower states of the perfect supercell, in the DFT code (128 atoms): 121 s on 32 vCPUs (AMD EPYC).", "r²SCAN relaxation and search for lower states, in the DFT code (128 atoms): 786 s on 32 vCPUs (AMD EPYC 9755).", "RPBE relaxation and search for lower states of the perfect supercell, in the DFT code (128 atoms): 129 s on 32 vCPUs (AMD EPYC).", "RPBE relaxation and search for lower states, in the DFT code (128 atoms): 241 s on 32 vCPUs (AMD EPYC)."]}